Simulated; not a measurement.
{"formula": "MnRh6Al5", "space_group": "Cmmm", "property": "magnetocrystalline anisotropy and orbital moments", "method": {"name": "r²SCAN with spin–orbit coupling, in the projected form, by second variation, summed by tetrahedra", "program": "dft", "known_error": "On 20 ferromagnetic metals in our tests, given their measured structures and orders, it had the measured easy direction for 16 and the anisotropy constant within a factor of two for 10, but another order can reverse its sign. r²SCAN has no unique form for spins that can tilt. On 60 random magnets with small cells, in the DFT code but with smearing, older PAW data and coarser k-meshes, the spin–orbit part in its multicollinear form, which we trust less, differed from the projected form's by a median of 21%, and had the other sign for 6. In the projected form, second variation came within 10% of self-consistent runs for 56 of the 58 of those that had both."}, "notes": ["The anisotropy field is 2K/M, the magnetic hardness is √(K/μ₀M²), and the bound on the energy product is for a coercivity as large as that field.", "The anisotropy is for 0 K, and includes the dipolar energy. We haven't tested the orbital moments against measurements.", "An element's sites are numbered as they come in the structure.", "The remaining notes are on the crystal's structure and ground state.", "r²SCAN can give a metal moments that are too large, or that the real one lacks, and can choose the wrong order."], "structure": {"cell": {"a": 4.224, "b": 12.67, "c": 5.981}, "sites": [["Mn", "2a", 0, 0, 0], ["Rh", "4l", 0, 0.5, 0.2559], ["Rh", "8n", 0, 0.169, 0.2519], ["Al", "2d", 0, 0, 0.5], ["Al", "4i", 0, 0.3356, 0], ["Al", "4j", 0, 0.3336, 0.5]], "relaxed_in": "r²SCAN", "starting_structure": "a calculated one from the Alexandria database"}, "values": {"anisotropy_constant_MJ_per_m3": 0.044, "anisotropy_energy_meV_per_magnetic_atom": 0.044, "easy_axis": "b", "hard_axis": "a", "direction_is_clear_of_the_k_point_error": true, "anisotropy_field_T": 0.32, "magnetic_hardness_parameter": 0.69, "bound_on_the_energy_product_kJ_per_m3": 23, "spin_magnetisation_T": 0.34, "orbital_moments_μB": {"spins along b": {"Mn": 0.016, "Rh1": 0.005, "Rh2": 0.002}, "spins along c": {"Mn": 0.018, "Rh1": 0.004, "Rh2": 0.002}}}, "ground_state": {"method": "r²SCAN", "program": "dft", "energy_above_hull_meV_per_atom": 0, "magnetic_order": "ferromagnetic"}, "notes_on_the_results": {"notes": ["Spin–orbit coupling is added to the collinear state by second variation. In r²SCAN the spin moments within atomic spheres are Mn 3.94, Rh1 0.20, Rh2 0.12 μB.", "The easiest direction is b. Spins along c cost 0.044 meV per magnetic atom more, and along a, the hardest, 0.129. The barrier between the first two is K = 0.044 MJ/m³, to within about 0.015 from the k-points and how they are summed.", "In meV per magnetic atom, the energy along c less that along b is made of +0.063 from spin–orbit coupling in second variation with smearing, −0.009 from removing the smearing and −0.009 from the dipolar fields between the atoms (without a sample's shape). Half the change in each element's spin–orbit energy is Mn +0.002, Rh +0.062, Al −0.001. That splits what two elements cause together equally between them, and would add up to the first part if second order were exact.", "Orbital moments are means over a site's atoms, projected on orthogonalised (Löwdin) atomic orbitals, in second variation, and positive where parallel to the atom's spin.", "The dipolar part is summed over the spin density of the run without spin–orbit coupling. It leaves out each atom's field on itself, taking an atom to be all the points that lie nearest to it.", "In its projected form, r²SCAN sees the spin density only along the direction that is being tested, so a tilt of the spins away from that direction has no exchange field.", "The finest k-mesh has 8,100 points. The directions' energies are summed on it by tetrahedra, which have no smearing but converge more slowly with the k-mesh. The density, the spin and orbital moments and the elements' shares have a Gaussian smearing of 0.1 eV. The PAW data and the cutoff, of 528 eV, are the defaults of the DFT code."]}, "run_times": {"this_property": ["r²SCAN single point (12 atoms, 300 k-points, spin-polarised): 40 s on 4 vCPUs (Intel Xeon).", "NumPy and SciPy, dipolar sum over the spin density: 9 s on 4 vCPUs (Intel Xeon).", "r²SCAN single point with force-theorem magnetic anisotropy, continued from the converged state, 2 runs (12 atoms, 300 k-points, spin-polarised): 7.3 min (2,400-point k-mesh for the non-self-consistent bands) and 15 min (8,100-point k-mesh for the non-self-consistent bands) on 4 vCPUs (Intel Xeon).", "Together these used 92 vCPU-minutes."]}}